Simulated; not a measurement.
{"formula": "Rb2MnMoN4", "space_group": "C2", "property": "orbital make-up of the electronic states", "method": {"name": "r²SCAN, with Löwdin's projections of the states", "program": "our DFT code", "known_error": "In our tests on 61 crystals, our DFT code and VASP agreed within 0.05 eV on a centre and 1 point on a share nine times in ten, but another choice of orbitals often changes a share by 10 to 60% of itself, and typically moves a centre by 0.1 eV, or by 0.3 for an early metal's d and 0.7 for a metal's p."}, "notes": ["Our DFT code projects the states on free atoms' orbitals, made orthogonal by Löwdin's method, and our own script averages over energy, so counts and shares are approximate.", "A shell's centre is the mean energy of the middle 80% of its filled states, over all its element's atoms, and its marks are the means around their 10% and 90% points. Its count includes its share of the bonds, so a formally empty shell has one too.", "What a shell has below the lowest energy that is counted, as in the 2s bands of N, O and F, is left out, so its count can be short.", "Energies are from the Fermi level, and states are counted down to −12 eV, or −17 for Rb 4p. A shell may have gaps between its marks, so its centre is a mean and needn't be a level. Weight in a distant band can pull a mark far out, and the centre too.", "Densities of states are of both spins, and are converged to about 5%, except beside narrow peaks and in dips. Those at the Fermi level are averaged over about 0.1 eV, so beside a steep edge they take in its tail.", "The empty d shell of Rb isn't projected on, though those of Ca, Sr and Ba are. So the other atoms' figures take in part of that weight, and can read up to about a fifth higher than they would beside one of those three.", "The rest of the states lies in shells that aren't named, such as most elements' outer s, or in no orbital, as between the atoms. Most metals' empty p shells aren't projected on, so their neighbours' counts and shares take in part of that weight.", "These states are calculated without spin–orbit coupling, which would split Rb 4p.", "The remaining notes are on the crystal's structure and ground state.", "r²SCAN can give a metal moments that are too large, or that the real one lacks, and can choose the wrong order."], "caution": "The crystal's structure or ground state is in some doubt; see the notes after the results.", "structure": {"cell": {"a": 8.397, "b": 8.383, "c": 8.064, "beta": 90.46}, "sites": [["Rb", "2a", 0, 0, 0], ["Rb", "2b", 0, 0.4444, 0.5], ["Rb", "4c", 0.2253, 0.7261, 0.2608], ["Mn", "2a", 0, 0.4518, 0], ["Mn", "2b", 0, 0.9976, 0.5], ["Mo", "4c", 0.2291, 0.7248, 0.7555], ["N", "4c", 0.0878, 0.5795, 0.8388], ["N", "4c", 0.1155, 0.8796, 0.6322], ["N", "4c", 0.1243, 0.1186, 0.381], ["N", "4c", 0.1667, 0.3211, 0.0726]], "relaxed_in": "r²SCAN", "starting_structure": "a calculated one from the Open Quantum Materials Database"}, "values": {"filled_shells": {"Rb 4p": {"electrons_per_atom": 6.0, "centre_eV": -12.13, "lower_mark_eV": -12.5, "upper_mark_eV": -11.8}, "Mn 3d": {"electrons_per_atom": 5.1, "centre_eV": -3.89, "lower_mark_eV": -5.7, "upper_mark_eV": -0.7}, "Mo 4d": {"electrons_per_atom": 4.0, "centre_eV": -4.79, "lower_mark_eV": -5.8, "upper_mark_eV": -1.8}, "N 2p": {"electrons_per_atom": 4.1, "centre_eV": -3.8, "lower_mark_eV": -5.7, "upper_mark_eV": -1.4}}, "states_at_the_fermi_level_per_eV_per_atom": 0.12, "mean_states_per_eV_per_atom_in_ranges_from_the_fermi_level": {"−1.5 to 0 eV": 0.26, "−0.3 to 0 eV": 0.19, "0 to 0.3 eV": 0.11, "0 to 1.5 eV": 0.31}, "shares_at_the_fermi_level_percent": {"Mn 3d": 38, "N 2p": 36, "Mo 4d": 16, "the rest": 10}, "states_at_the_fermi_level_per_eV_per_atom_of_its_element": {"Mn 3d": 0.37, "Mo 4d": 0.15, "N 2p": 0.086}}, "ground_state": {"method": "r²SCAN", "program": "our DFT code", "energy_above_hull_meV_per_atom": 57, "magnetic_order": "ferrimagnetic", "kind_of_order_is_decided_in_this_method": false}, "notes_on_the_results": {"notes": ["Within 1.5 eV of the Fermi level the density of states, per eV and atom and averaged over about 0.1 eV, is highest (0.44) at the upper end of that range. Within 1.5 eV of the Fermi level it is lowest (0.098) at +0.10 eV.", "The remaining notes are on the crystal's structure and ground state.", "The crystal's relaxation began in space group I-4 with 8 atoms in the primitive cell, and didn't keep that symmetry.", "The magnetic order is undecided, since the states that were compared may fill their orbitals differently.", "Without a U, r²SCAN may turn an insulating nitride with moments into a metal: in our tests HSE06 opened a gap of over 0.3 eV in 12 of 40 such metals."]}, "run_times": {"this_property": ["Our DFT code, r²SCAN single point with density of states (16 atoms, 180 k-points, 968-point k-mesh for the density of states, spin-polarised): 5.2 min on 16 vCPUs (Intel Xeon)."]}}